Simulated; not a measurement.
{"formula": "C6H5IN2O2", "space_group": "P-1", "property": "spin–orbit splittings at the band edges", "method": {"name": "r²SCAN with spin–orbit coupling", "program": "dft", "known_error": "In our tests on 11 semiconductors with no atom heavier than tellurium, r²SCAN's split-off energies were typically 5% under the measured ones (in Carrier and Wei, arXiv:cond-mat/0403409), while its gaps are usually too narrow, and its spin splittings have had only one test against measurement (Sakano et al., arXiv:1205.3005)."}, "notes": ["The bands, and so the gap, were made self-consistent with spin–orbit coupling, with no atom moved.", "The crystal has an inversion, which with time reversal keeps every level twofold, so no band's spins are split.", "Coordinates of k are in the reciprocal axes of the conventional cell."], "caution": "The crystal's structure or ground state is in some doubt; see the notes after the results.", "structure": {"cell": {"a": 6.287, "b": 7.371, "c": 8.197, "alpha": 73.13, "beta": 85.88, "gamma": 86.13}, "sites": [["C", "2i", 0.0569, 0.1697, 0.1516], ["C", "2i", 0.0642, 0.6661, 0.1897], ["C", "2i", 0.1351, 0.2434, 0.848], ["C", "2i", 0.1444, 0.736, 0.886], ["C", "2i", 0.1981, 0.1633, 0.0132], ["C", "2i", 0.2029, 0.6562, 0.053], ["H", "2i", 0.0505, 0.1359, 0.408], ["H", "2i", 0.1085, 0.606, 0.3203], ["H", "2i", 0.2644, 0.0307, 0.329], ["H", "2i", 0.3547, 0.0937, 0.0361], ["H", "2i", 0.3594, 0.5866, 0.0774], ["O", "2i", 0.2304, 0.2957, 0.5613], ["O", "2i", 0.4683, 0.1653, 0.7432], ["N", "2i", 0.1105, 0.0788, 0.315], ["N", "2i", 0.2871, 0.2336, 0.7087], ["I", "2i", 0.3638, 0.7217, 0.6847]], "relaxed_in": "r²SCAN+rVV10", "starting_structure": "a measured one from the Crystallography Open Database"}, "values": {"r²SCAN_gap_without_the_coupling_eV": 1.55, "r²SCAN_gap_with_the_coupling_eV": 1.55, "valence_top_at": "near k = (0.17, −0.33, 0.33)", "conduction_bottom_at": "near k = (0.5, 0.13, 0.54)", "valence_spin_splitting_meV": 0, "valence_spin_splitting_coefficient_α_eV_Å": 0, "conduction_spin_splitting_meV": 0, "conduction_spin_splitting_coefficient_α_eV_Å": 0}, "ground_state": {"method": "r²SCAN+rVV10", "program": "dft", "energy_above_hull_meV_per_atom": 433, "magnetic_order": "none"}, "notes_on_the_results": {"notes": ["Without the coupling, neither edge is a threefold level that lies clear of the other bands, so no split-off energy is given.", "The remaining notes are on the crystal's structure and ground state.", "In our tests on crystals of molecules, so narrow a gap in r²SCAN+rVV10 was typically 25 to 40% narrower than HSE06's, which may itself be too narrow."]}, "run_times": {"this_property": ["r²SCAN single point (32 atoms, 24 k-points): 18 s on 4 vCPUs (Intel Xeon).", "r²SCAN single point (32 atoms, 120 k-points): 8 s on 16 vCPUs (AMD EPYC).", "r²SCAN single point with band energies, 3 runs (32 atoms, 24 k-points): from 7 s (bands at 45 k-points) to 12 s (bands at 126 k-points) on 16 vCPUs (AMD EPYC), summing to 27 s.", "r²SCAN+SOC single point with band energies (32 atoms, 24 k-points, with a search for the band edges over many further k-points): 11 s on 16 vCPUs (AMD EPYC).", "Together these used 13 vCPU-minutes."]}}